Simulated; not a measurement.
{"formula": "Mn8Si2B3", "space_group": "Pmmn", "property": "magnetic ground state among collinear orders", "method": {"name": "r²SCAN", "program": "dft", "known_error": "On metals of V to Ni other than oxides and halides in our tests, it told rightly whether a magnet has a net moment or is an antiferromagnet in 82 of 96, made strong magnets' net moments 14% too large on average, and gave moments to 13 of 22 that have no magnetic order. Its competing phases and elements may have used any of our builds. Put on one zero, their energies agreed within 0.13 meV per atom in nine of ten, but about one magnetic run in fifty ended in another state."}, "notes": ["The moments are spins alone, and a site's is that within a sphere whose radius is about 0.4 of its atom's shortest bond.", "A label such as Mn1 counts that element's sites, in the structure's order.", "Plain r²SCAN's moments in the antiferromagnetic metals that we tested were about right where the measured ones are large, but 1 to 2 μB too high where those are about 2 μB or less. Plain r²SCAN also gives moments, small or large, to many metals that have no magnetic order.", "r²SCAN's large moments on Mn made several metals' volumes over 5% too large in our tests."], "caution": "Some of these results are doubtful; see the notes after them.", "structure": {"origin_choice": 2, "cell": {"a": 3.014, "b": 15.229, "c": 6.136}, "sites": [["Mn", "2a", 0.25, 0.25, 0.0573], ["Mn", "2b", 0.25, 0.75, 0.2974], ["Mn", "4e", 0.25, 0.0302, 0.19], ["Mn", "4e", 0.25, 0.1086, 0.6459], ["Mn", "4e", 0.25, 0.664, 0.6538], ["Si", "4e", 0.25, 0.6252, 0.0384], ["B", "2a", 0.25, 0.25, 0.4732], ["B", "4e", 0.25, 0.5278, 0.5363]], "relaxed_in": "r²SCAN", "starting_structure": "a calculated one from the Open Quantum Materials Database"}, "values": {"magnetic_order": "antiferromagnetic", "kind_of_order_is_decided_in_this_method": false, "net_moment_μB_per_formula_unit": 0.0, "site_moments_μB": {"Mn1": [3.16, -3.16], "Mn2": [0.14, -0.14], "Mn3": [3.0, -3.0], "Mn4": [2.75, -2.75], "Mn5": [2.64, -2.64], "Si": [0.14, -0.14], "B1": [0.09, -0.09], "B2": [0.05, -0.05]}, "list_of_orders": [{"order": "parallel spins", "energy_meV_per_magnetic_atom": 0}, {"order": "spins opposed in all of the Mn4–Mn5 pairs at 2.58 Å, none of the Mn2–Mn5 pairs at 2.62 Å, none of the Mn1–Mn5 pairs at 2.64 Å, all of the Mn1–Mn2 pairs at 2.67 Å and none of the Mn3–Mn4 pairs at 2.75 Å", "energy_meV_per_magnetic_atom": 14.2}, {"order": "spins opposed in none of the Mn4–Mn5 pairs at 2.58 Å, none of the Mn2–Mn5 pairs at 2.62 Å, none of the Mn1–Mn5 pairs at 2.64 Å, none of the Mn1–Mn2 pairs at 2.67 Å and all of the Mn3–Mn4 pairs at 2.75 Å", "energy_meV_per_magnetic_atom": 17.7}]}, "ground_state": {"method": "r²SCAN", "program": "dft", "energy_above_hull_meV_per_atom": 65}, "notes_on_the_results": {"notes": ["By their coarse meshes of k-points, the list's energies can be several meV off.", "The magnetic order is undecided, since the lowest states are too close to rank with confidence. One of them has a net moment of 22.3 μB per formula unit, and the values are for another. Spins are opposed in all of the Mn4–Mn5 pairs at 2.52 Å and in none of the Mn5–Mn5 pairs at 2.62 Å.", "This is the lowest state found from 55 collinear starts. The list's distances and energies, per magnetic atom, are from rougher runs with fewer k-points, on the structure relaxed from parallel spins. The order that ends lowest has all of Mn4–Mn5 at 2.58 Å, none of Mn1–Mn5 at 2.64 Å and none of Mn3–Mn4 at 2.75 Å opposed. With the two compared states relaxed and with the full k-points, this state lies 3.3 meV per magnetic atom below parallel spins. The list leaves out further states, from +28 up. The atoms that count as magnetic here are 7/8 of the Mn."]}}